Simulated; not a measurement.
{"step": "MoF* + H* → Mo* + HF*", "face": "β-Mo₂N(001)", "about": "Part of a network of reactions for the thermal atomic layer deposition of Mo2N on itself. The slab was cut from the crystal at rev-vdW-DF2's lattice (a = 4.244, c = 7.987 Å), and is 10.3 Å thick, with its lowest 67% of atoms held and Mo and N outermost. In rev-vdW-DF2 it had the lowest surface energy of 12 endings with the film's own formula, of 8 low-index faces that aren't polar, each in its smallest cell. In rev-vdW-DF2's tests of this slab with Cl, CO and an adatom, a finer k-mesh than the energies' moved an energy of adsorption by up to 0.03 eV (1.3%), a wider cell (where the site was the same) by 0.01 eV (0.4%), and more held layers by 0.01 eV (0.6%), where the percentages are of those energies' mean size. In rev-vdW-DF2 3.5% of the bulk crystal's phonon modes are imaginary, down to 125i cm⁻¹, so it may distort, though this slab didn't. By that functional's static energies this ending would take up more N wherever the film is stable, so a lone fragment here binds to a face that would probably be partly covered. Vibrations are taken on a rigid slab, so by the reduced mass the stretch of a bond to one of its N, other than H's, can be a quarter or more too low. The film is taken to be this form of the crystal, though it may grow in another, or be amorphous.", "method": "Plane-wave PAW DFT in our DFT code. rev-vdW-DF2 made the structures and vibrations, from starts that learned potentials proposed, and r²SCAN+rVV10, optB88-vdW and RPBE are single points on those structures. optB88-vdW is close kin to rev-vdW-DF2, so their agreement shows little, and RPBE has no dispersion, so it binds large fragments too weakly. A star marks what is adsorbed. Each fragment is alone in its cell on a clean face, where a film that grows is crowded and rough. Energies are electronic, with no zero-point energy unless they say so. The slab is Mo72N36, with its lowest 72 atoms held, in a cell of 1.08 nm² by 27.5 Å, with a dipole correction. Its k-mesh is 2×2 shifted for structures and 3×3 shifted for energies, which are extrapolated from a Gaussian smearing of 0.2 eV. Each energy had a search for lower electronic states. rev-vdW-DF2's also tested for a magnet, and the other methods have spin only where it found one. Wavenumbers are with the slab held still, so by the reduced mass the stretch of a bond to one of its atoms is too low, by up to about half where that atom is much the lighter. Reactants and products are each at their lowest found, and apart, from runs that aren't among those timed here. Atoms count as bonded within 1.22 times the sum of their covalent radii plus 0.1 Å, and hollows of different stacking aren't told apart.", "search": "The learned potential PET-MAD began 18 scans and 40 guesses with the bonds half made, and refined the lowest, which it also tried at 24 other places. Another learned potential climbed from 32 copies of the lowest tops. DFT tried 1 of the lowest paths, and a lower one may exist. Moves between sites and conformers are taken to be faster than the step. One calculator jumped between all these structures, which is the likely cause of any warning on its trajectory's energy.", "known_errors": ["Against 15 barriers of small molecules on Ru, Rh, Ir and NiAl, derived from measurements (three are those of functionals that match molecular beams, one of them RPBE), the mean absolute error was 0.41 eV (46% of the mean size) in rev-vdW-DF2, 0.50 (55%) in r²SCAN+rVV10, 0.35 (39%) in optB88-vdW and 0.16 (18%) in RPBE. On average rev-vdW-DF2 put the 7 from the gas 0.56 eV (77%) too low, the 5 splittings on the surface 0.29 eV (31%) too low and the 3 recombinations 0.28 eV (22%) too high. In rev-vdW-DF2, 29 differences between them of over 0.2 eV (0.87 on average) were 58% off, and 86% had the right sign. So rev-vdW-DF2 missed our pass mark (0.2 eV and 25%, with differences under 50% off and 85% right in sign). RPBE met it. Trends between faces are barely tested. No measured case had a halogen, a precursor or a large ligand, or was on Mo or a silicide.", "In all 26 whole reactions that were checked against tabulated enthalpies (of metal halides, carbonyls and RuO₄), all four methods put the way from the gaseous precursor to the film too far uphill, by a mean 1.6 to 1.9 eV a molecule (47% to 57% of the mean size). Their spread doesn't show this error, and how it's shared among the steps is unknown.", "A random 162 steps were searched again on PET-MAD alone, about three times as hard and from another seed. In rev-vdW-DF2 its top was over 0.1 eV lower (about 14% of a typical barrier) in 24, and that much higher in 11. Only 10 of the lower ones were converged saddles that lead to the products, and those were at most 0.5 eV lower.", "As a test of the program alone, VASP made r²SCAN+rVV10 single points on the same structures for 1099 steps of smaller fragments without spin. Its barriers differed from our DFT code's by a mean 0.004 eV (0.6% of their mean size), and by at most 0.03."], "outcome": "The top is a saddle that was converged on DFT's forces, with a negative curvature along its mode. DFT relaxations from its two sides gave the structures before and after it. Those could stop at 0.05 eV/Å, so either may be a shelf and no true minimum. It's the highest point of a path of several stages, not all of which DFT followed.", "top_above_the_reactants_eV": {"rev-vdW-DF2": 2.32, "r²SCAN+rVV10": 2.47, "optB88-vdW": 2.28, "RPBE": 2.21, "range": "0.26 eV, 11% of their mean size (0.19 eV without RPBE)"}, "reaction_energy_eV": {"rev-vdW-DF2": 2.15, "r²SCAN+rVV10": 2.29, "optB88-vdW": 2.13, "RPBE": 2.19, "range": "0.16 eV, 7% of their mean size (0.16 eV without RPBE)", "signs": "agree"}, "rates": {"about": "By transition-state theory, at kT/h over the highest in free energy of the top and the two sides, with no tunnelling, diffusion or count of equivalent paths. Where two fragments meet, a constant is per site, and is to be multiplied by both coverages. The adsorbate's atoms vibrate harmonically on a rigid slab, with imaginary modes and those under 50 cm⁻¹ raised to that, which understates the entropy of what is loosely bound.", "°C": [200, 300, 400], "forward": {"rev-vdW-DF2_zero_point_change_to_the_top_eV": 0.11, "rev-vdW-DF2_prefactor_over_the_top_at_300_°C_per_s": "2.1e+13", "log10_rate_constant_per_s": {"rev-vdW-DF2": [-12.6, -8.0, -4.8], "r²SCAN+rVV10": [-14.2, -9.3, -5.9], "optB88-vdW": [-12.1, -7.6, -4.5], "RPBE": [-11.4, -7.0, -4.0], "range": [2.8, 2.3, 1.9], "range_without_RPBE": [2.1, 1.7, 1.4]}}, "backward": {"rev-vdW-DF2_zero_point_change_to_the_top_eV": 0.03, "rev-vdW-DF2_prefactor_over_the_top_at_300_°C_per_s": "5.4e+12", "log10_rate_constant_per_s": {"rev-vdW-DF2": [10.6, 11.0, 11.3], "r²SCAN+rVV10": [10.5, 10.9, 11.2], "optB88-vdW": [10.8, 11.2, 11.4], "RPBE": [12.3, 12.4, 12.4], "range": [1.8, 1.5, 1.2], "range_without_RPBE": [0.3, 0.3, 0.2]}}}, "in_rev-vdW-DF2": {"apart": {"MoF*": "Mo to 5 Mo", "H*": "H to 4 Mo", "Mo*": "Mo to 5 Mo", "HF*": "F to 1 Mo"}, "along_the_path": {"before": {"eV_against_the_top_on_the_structures_mesh": -0.19, "parting_Mo1–F2_Å": 2.41, "forming_F2–H3_Å": 0.98, "bonded": "Mo to 5 Mo"}, "top": {"eV_against_the_top_on_the_structures_mesh": 0.0, "parting_Mo1–F2_Å": 3.84, "forming_F2–H3_Å": 0.96, "bonded": "Mo to 5 Mo"}, "after": {"eV_against_the_top_on_the_structures_mesh": -0.23, "parting_Mo1–F2_Å": 4.14, "forming_F2–H3_Å": 0.99, "bonded": "Mo to 4 Mo; F to 1 Mo"}}, "at_the_top": {"bonds_to_the_slab_Å": {"Mo1–Mo(s)": [2.53, 2.53, 2.57, 2.6, 3.39]}, "own_bonds_Å": {"F2–H3": 0.96}, "bader_charge_e": -0.12, "bader_charges_e": {"Mo1": -0.04, "F2": -0.76, "H3": 0.67}, "work_function_eV": {"clean": 4.15, "with_it": 4.27}, "d_band_centre_of_the_bonded_atoms_when_clean_eV": -0.33, "largest_move_of_a_slab_atom_Å": 0.13, "wavenumbers_cm-1": "47i 45 65 91 132 175 444 535 3403", "structure_Å": "Mo1 0.00 0.00 1.30; F2 -0.54 -3.55 2.65; H3 -0.23 -3.21 1.81; Mo(s) 0.02 0.04 -2.09; Mo(s) -1.45 -1.40 -0.23; Mo(s) 1.49 1.49 -0.23; Mo(s) -1.42 1.50 -0.23; Mo(s) 1.47 -1.40 -0.22"}}, "run_times": ["a search for a fragment's poses with the learned potential PET-MAD (110 atoms): 256 s on 16 vCPUs (Intel Xeon).", "a search for a step's saddles with the learned potential PET-MAD (111 atoms): 1,832 s on 16 vCPUs (Intel Xeon).", "rev-vdW-DF2 search for a saddle and its ends in our DFT code, with the learned potential PET-MAD choosing the steps (111 atoms): 1,025 s on 16 vCPUs (AMD EPYC).", "rev-vdW-DF2 relaxation of a slab in our DFT code (108 atoms): 56 s on 16 vCPUs (AMD EPYC).", "rev-vdW-DF2 single point on a slab in our DFT code, with a search for lower electronic states, 3 runs (108 to 111 atoms): 31 to 1,487 s each on 16 vCPUs (AMD EPYC, Intel Xeon).", "r²SCAN+rVV10 single point on a slab in our DFT code, with a search for lower electronic states, 2 runs (108 to 111 atoms): 227 to 263 s each on 16 vCPUs (AMD EPYC, Intel Xeon).", "optB88-vdW single point on a slab in our DFT code, with a search for lower electronic states, 2 runs (108 to 111 atoms): 61 to 95 s each on 16 vCPUs (AMD EPYC, Intel Xeon).", "RPBE single point on a slab in our DFT code, with a search for lower electronic states, 2 runs (108 to 111 atoms): 122 to 174 s each on 16 vCPUs (Intel Xeon).", "searches for saddles and their ends with a learned potential, and not DFT (111 atoms): 28 s on one shared H100.", "rev-vdW-DF2 force constants of an adsorbate by finite differences in our DFT code (111 atoms): 487 s on 16 vCPUs (AMD EPYC)."]}